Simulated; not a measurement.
{"formula": "Ta4Pt5Sn5", "space_group": "I-4", "property": "effective masses", "method": {"name": "r²SCAN without spin–orbit coupling or phonons, as the bare bands' conductivity masses, averaged over each edge's carriers at 300 K", "program": "The DFT code and BoltzTraP2 26.3.1", "known_error": "In our tests against HSE06 with spin–orbit coupling, r²SCAN's mean masses were 8% off for the electrons of 12 semiconductors and 13% off for the holes of nine, which were mostly too light."}, "notes": ["A carrier's mass is the harmonic mean over directions.", "The distance to the next band is the least at one k-point, among the states within 0.1 eV of the edge.", "Spin–orbit coupling on its heavy atoms can change the masses markedly.", "Coordinates of k are in the reciprocal axes of the conventional cell.", "The remaining notes are on the crystal's structure and ground state.", "In an intermetallic compound, boride, carbide or silicide of a transition metal, the gap in r²SCAN can be too wide as well as too narrow."], "structure": {"cell": {"a": 9.814, "c": 6.241}, "sites": [["Ta", "8g", 0.0986, 0.1989, 0.2531], ["Pt", "2a", 0, 0, 0], ["Pt", "8g", 0.1087, 0.7154, 0.4742], ["Sn", "2c", 0, 0.5, 0.25], ["Sn", "8g", 0.0867, 0.2209, 0.7592]], "relaxed_in": "r²SCAN", "starting_structure": "a calculated one from the Open Quantum Materials Database"}, "values": {"electron_mass_mₑ": 1.0, "electron_masses_by_direction_mₑ": {"in the ab plane": 1.6, "along c": 0.6}, "electron_density_of_states_mass_mₑ": 2.1, "effective_density_of_conduction_states_at_300_K_per_cm3": 7.5e+19, "conduction_bottom_at": "zone-boundary point k = (0.5, 0.5, 0)", "distance_to_the_next_conduction_band_eV": 0.02, "hole_mass_mₑ": 1.5, "hole_masses_by_direction_mₑ": {"in the ab plane": 4.2, "along c": 0.67}, "hole_density_of_states_mass_mₑ": 4.3, "effective_density_of_valence_states_at_300_K_per_cm3": 2.2e+20, "valence_top_at": "zone-boundary point k = (0.5, 0, 0.5)", "distance_to_the_next_valence_band_eV": 0.14}, "ground_state": {"method": "r²SCAN", "program": "dft", "energy_above_hull_meV_per_atom": 0, "magnetic_order": "none"}, "run_times": {"this_property": ["r²SCAN single point with band energies (14 atoms, 32 k-points, bands at 31 k-points): 41 s on 4 vCPUs (Intel Xeon).", "r²SCAN single point with band energies, 5 runs (14 atoms, 32 k-points): from 29 s (bands at 77 k-points) to 2.1 min (bands at 320 k-points) on 16 vCPUs (Intel Xeon), summing to 6.6 min.", "BoltzTraP2, band interpolation and Boltzmann transport (14 atoms, 8 bands, 536 irreducible k-points): 13 s on 4 vCPUs (AMD EPYC).", "Together these used 1.8 vCPU-hours."]}}